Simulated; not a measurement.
{"formula": "PbZrO3", "space_group": "Amm2", "property": "band gap", "method": {"name": "HSE06, without phonons or spin–orbit coupling, but for the values that name the coupling", "program": "dft", "known_error": "In our tests on 56 compounds of Tl, Pb or Bi, HSE06 without spin–orbit coupling missed the measured gap by 0.5 eV on average, and was usually too wide."}, "notes": ["The change that spin–orbit coupling makes to the gap is from HSE06 made self-consistent with it.", "In our tests on 16 gaps under 4 eV, HSE06 with the coupling was 0.2 eV narrower than measured on average, and it can be 1 eV narrower in an ionic crystal.", "Coordinates of k are in the reciprocal axes of the conventional cell.", "The remaining notes are on the crystal's structure and ground state.", "A real form can lie above another if it is made at high pressure or temperature. DFT can also misrank two forms, as r²SCAN puts rutile above anatase, and hcp Co above bcc."], "caution": "The crystal's structure or ground state is in some doubt; see the notes after the results.", "structure": {"cell": {"a": 4.134, "b": 5.894, "c": 6.024}, "sites": [["Pb", "2a", 0, 0, 0], ["Zr", "2b", 0.5, 0, 0.4408], ["O", "2a", 0, 0, 0.3889], ["O", "4e", 0.5, 0.2342, 0.1517]], "relaxed_in": "r²SCAN", "starting_structure": "a calculated one from the Materials Project"}, "values": {"band_gap_eV": 3.69, "gap_type": "indirect", "valence_top_at": "zone-boundary point k = (0.5, 0, 0)", "conduction_bottom_at": "zone-boundary point k = (0, 0.5, 0.5)", "least_direct_gap_eV": 3.99, "least_direct_gap_at": "zone-boundary point k = (0, 0.5, 0.5)", "band_gap_with_spin_orbit_eV": 3.42, "least_direct_gap_with_spin_orbit_eV": 3.72}, "ground_state": {"method": "r²SCAN", "program": "dft", "energy_above_hull_meV_per_atom": 41, "band_gap_eV": 3.12, "band_gap_with_spin_orbit_eV": 2.84, "magnetic_order": "none"}, "notes_on_the_results": {"notes": ["The remaining notes are on the crystal's structure and ground state.", "Another structure of this formula, a measured one (COD 2003071) in space group Pbam, lies 7 meV per atom below the crystal."]}, "run_times": {"this_property": ["HSE06 single point with band energies, 2 runs (5 atoms, bands at 4 k-points): 11 s (54 k-points) and 31 s (105 k-points) on 16 vCPUs.", "HSE06+SOC single point with band energies (5 atoms, 54 k-points, bands at 4 k-points): 84 s on 16 vCPUs (AMD EPYC).", "Together these used 34 vCPU-minutes."]}}